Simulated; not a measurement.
{"material": "amorphous Si₀.₈Al₀.₂O₁.₉ on monolayer MoTe₂", "family": "amorphous insulators on monolayer channels", "design": {"channel": "MoTe2", "host": "Si", "guest": "Al", "share": 0.2, "nitrogen": 0}, "what": "one periodic stack of amorphous Si₀.₈Al₀.₂O₁.₉ and monolayer MoTe₂, with two interfaces", "formula": "Al12Mo12H8O118Si48Te24", "method": "A stack is periodic, with one perfect trigonal prismatic sheet of 12 formula units between the two faces of a film of the insulator. The film was melted and quenched alone by the learned potential PET-MAD, with every mass set to 25 u, and four hydrogens on each face, which extra anions balance (two H₂O in an oxide). Restraints kept it within 21 Å, the anions apart, and each hydrogen on an anion near its face. That potential, with D3's dispersion, laid the sheet on the film and set the stack's height. Then r²SCAN+rVV10 relaxed its atoms for up to about eight steps at Γ, and r²SCAN at one other k-point lined up the sheet and the film's middle by the potentials at their atoms. The insulator's edges are medians over 6 cells of the glass alone, which PET-MAD quenched and r²SCAN relaxed. They are from PBE0 with 1/ε∞ of exact exchange, in one snapshot of PET-MAD's zero-point and 300 K vibrations. The sheet is cut from the 2H crystal, as r²SCAN+rVV10 relaxes that. Its edges are the free sheet's in HSE06, each moved as spin–orbit coupling moves r²SCAN's. The code is our DFT code, but for the crystal, the spin–orbit shifts and the glass's ε∞, which are VASP's.", "check_against_measurements": {"summary": "This method failed its check, against 20 barriers for holes by photoemission on MoS₂ and WS₂ of one or more layers. A change of insulator was 1.31 eV off (root mean square), where 0.5 was allowed and predicting no change gives 1.28. The values were 1.0 eV off, and the worst, one each of TiO₂ and ZnO, 2.5 eV. Three changes of channel on silica were 0.95 eV off, against 0.57. Six conduction edges by internal photoemission were from 0.4 eV too low to 1.4 eV too high. These figures are from before hydrogen was tethered to the anions in the melt. The channel's gap, which the barrier for electrons subtracts, is unchecked, as are the density, the permittivity and the bonds.", "properties": {}}, "caveats": ["The barriers rest on the dipoles of the film's faces, which the potential and the assumed amount of hydrogen set, and the standard errors leave that out. The potential feels no long-range field, and nothing keeps a film unpolarised. So a stack's barriers are for the film's middle, between faces whose own can differ by 2 eV. An insulator that is grown on a sheet may meet it quite differently, and its screening of the sheet's gap isn't included.", "A stack has a gap if r²SCAN gives it over 0.3 eV at its one k-point. The others are averaged in, and the mean is unsound if they are the majority.", "By our own rule, a cell is partly crystallised if its cations' strongest Bragg peak is over half a perfect crystal's. Glassy ones have 0.15 to 0.4 of it, and some lie between.", "The hybrid's gaps of these glasses can miss those of real films by about 2 eV either way. Silica's is 9.9 eV against a measured 8.9 (Afanas'ev and Stesmans, 2000).", "The quick quench leaves defects in some films, such as molecules of water, or silicon with under four anions."], "against_photoemission": "This very pair wasn't compared. In the check's SiO₂ on multilayer MoTe₂, the insulator's conduction edge over the channel's valence edge is 0.28 eV below one group's measured value. This design may miss by another amount.", "this_stack": {"electron_barrier_ev": 1.392, "hole_barrier_ev": 6.212, "r2scan_gap_at_one_k_point_ev": 1.502}, "mean_of_all_stacks": {"electron_barrier_ev": 2.164, "hole_barrier_ev": 5.44, "percent_with_a_gap": 100.0}, "partly_crystallised": false, "strongest_bragg_peak_of_the_cations": 0.188, "closest_pair_across_without_hydrogen": {"atoms": "Te–O", "angstrom": 3.17}, "hydrogens_on_no_anion": 0, "oxygens_with_two_or_more_hydrogens": 0, "silicons_with_under_four_anions": 0, "quench_ps": 13.8, "structure_from_learned_potential": {"lattice_angstrom": [[12.271, 0.0, 0.0], [-6.135, 10.627, 0.0], [0.0, 0.0, 28.932]], "sites_fractional": [["Mo", 0.1665, 0.6496, 0.0651], ["Te", 0.8332, 0.3128, 0.0066], ["Te", 0.8339, 0.317, 0.1284], ["Mo", 0.3324, 0.9833, 0.0661], ["Te", 0.9975, 0.6486, 0.0031], ["Te", 0.001, 0.6489, 0.1268], ["Mo", 0.1657, 0.1497, 0.0667], ["Te", 0.8289, 0.8161, 0.006], ["Te", 0.8318, 0.8156, 0.1284], ["Mo", 0.3324, 0.4829, 0.0663], ["Te", 0.9983, 0.1488, 0.0045], ["Te", 0.0002, 0.1498, 0.1297], ["Mo", 0.4998, 0.8169, 0.0667], ["Te", 0.1649, 0.4809, 0.0038], ["Te", 0.1673, 0.485, 0.1283], ["Mo", 0.4986, 0.3162, 0.0663], ["Te", 0.1651, 0.9833, 0.004], ["Te", 0.1655, 0.9823, 0.1281], ["Mo", 0.664, 0.6477, 0.0672], ["Te", 0.3315, 0.3157, 0.0041], ["Te", 0.3328, 0.3171, 0.1286], ["Mo", 0.8318, 0.9842, 0.0676], ["Te", 0.4996, 0.6498, 0.0044], ["Te", 0.4982, 0.649, 0.1289], ["Mo", 0.6652, 0.1481, 0.0676], ["Te", 0.3338, 0.8173, 0.0037], ["Te", 0.3315, 0.8158, 0.1278], ["Mo", 0.832, 0.4824, 0.0661], ["Te", 0.5002, 0.1498, 0.0044], ["Te", 0.4979, 0.15, 0.1289], ["Mo", 0.9987, 0.816, 0.0659], ["Te", 0.6653, 0.4825, 0.004], ["Te", 0.6649, 0.4807, 0.1285], ["Mo", 0.001, 0.3158, 0.0673], ["Te", 0.6667, 0.9837, 0.0046], ["Te", 0.6644, 0.9821, 0.1298], ["O", 0.8083, 0.1791, 0.9024], ["O", 0.3392, 0.5041, 0.9039], ["Si", 0.3522, 0.0366, 0.5671], ["Si", 0.5314, 0.6525, 0.6631], ["O", 0.1609, 0.1723, 0.8164], ["O", 0.2555, 0.3805, 0.3466], ["O", 0.0262, 0.0088, 0.293], ["O", 0.3863, 0.5838, 0.3], ["O", 0.0454, 0.5462, 0.7963], ["O", 0.4961, 0.0907, 0.5493], ["Si", 0.8346, 0.6205, 0.2719], ["O", 0.9572, 0.832, 0.9164], ["O", 0.0469, 0.1943, 0.6129], ["Al", 0.4386, 0.6776, 0.5867], ["O", 0.3477, 0.1277, 0.6058], ["Si", 0.5614, 0.1498, 0.4987], ["O", 0.1129, 0.4594, 0.6837], ["Si", 0.7002, 0.8483, 0.4853], ["O", 0.0258, 0.4418, 0.2667], ["O", 0.4026, 0.1289, 0.3668], ["O", 0.3026, 0.6821, 0.7275], ["O", 0.2818, 0.8898, 0.5819], ["O", 0.8127, 0.1348, 0.5892], ["O", 0.2336, 0.9226, 0.4271], ["O", 0.4386, 0.567, 0.5509], ["Si", 0.2505, 0.3047, 0.7114], ["Si", 0.9187, 0.4145, 0.7854], ["O", 0.4987, 0.8041, 0.7806], ["O", 0.5654, 0.2833, 0.4946], ["Si", 0.1361, 0.0458, 0.5137], ["O", 0.4363, 0.9773, 0.866], ["O", 0.9444, 0.8698, 0.7428], ["Si", 0.2949, 0.9851, 0.735], ["Si", 0.8996, 0.8759, 0.3066], ["Si", 0.7137, 0.1336, 0.3414], ["Al", 0.7948, 0.0598, 0.8638], ["O", 0.2728, 0.064, 0.7754], ["Al", 0.8586, 0.3568, 0.2749], ["O", 0.9221, 0.715, 0.4283], ["O", 0.7304, 0.4869, 0.54], ["O", 0.771, 0.8492, 0.2815], ["Si", 0.5616, 0.072, 0.837], ["Si", 0.9266, 0.793, 0.4745], ["Si", 0.6326, 0.4755, 0.3353], ["Si", 0.4773, 0.5729, 0.4978], ["O", 0.1608, 0.709, 0.2684], ["O", 0.9552, 0.3299, 0.7537], ["O", 0.9173, 0.8369, 0.8349], ["O", 0.7871, 0.7014, 0.606], ["Si", 0.7832, 0.2852, 0.8818], ["O", 0.957, 0.5129, 0.517], ["Al", 0.9479, 0.7245, 0.8745], ["Si", 0.2041, 0.4633, 0.4582], ["O", 0.2668, 0.4604, 0.8146], ["O", 0.3854, 0.6159, 0.6458], ["O", 0.0502, 0.3988, 0.3644], ["O", 0.0762, 0.7096, 0.8618], ["Si", 0.8378, 0.0355, 0.5624], ["Si", 0.9473, 0.2447, 0.6142], ["O", 0.1631, 0.5558, 0.4307], ["O", 0.1142, 0.622, 0.3427], ["O", 0.579, 0.7338, 0.7088], ["Si", 0.3844, 0.189, 0.6571], ["O", 0.5456, 0.4901, 0.4896], ["O", 0.6885, 0.5374, 0.2844], ["Si", 0.0651, 0.1746, 0.854], ["O", 0.8011, 0.646, 0.7792], ["O", 0.5444, 0.8255, 0.2676], ["Si", 0.0186, 0.3241, 0.7059], ["O", 0.5254, 0.3079, 0.657], ["O", 0.6614, 0.0271, 0.8324], ["O", 0.7532, 0.5107, 0.6565], ["O", 0.5685, 0.7195, 0.4827], ["O", 0.444, 0.1891, 0.2761], ["O", 0.1579, 0.0677, 0.3745], ["O", 0.538, 0.1441, 0.7947], ["Si", 0.7267, 0.4949, 0.7712], ["Si", 0.3135, 0.9507, 0.472], ["O", 0.8698, 0.9587, 0.6033], ["Si", 0.228, 0.7703, 0.3191], ["O", 0.5051, 0.4805, 0.3442], ["O", 0.1045, 0.0209, 0.5672], ["O", 0.1147, 0.398, 0.5035], ["O", 0.9999, 0.3752, 0.5884], ["O", 0.0598, 0.9858, 0.6656], ["O", 0.9499, 0.7345, 0.6726], ["O", 0.6252, 0.211, 0.8711], ["Si", 0.8462, 0.794, 0.7833], ["O", 0.1272, 0.3095, 0.8807], ["Si", 0.8361, 0.5695, 0.413], ["O", 0.9166, 0.7088, 0.5184], ["O", 0.7122, 0.1241, 0.3969], ["Al", 0.2544, 0.004, 0.3761], ["O", 0.2188, 0.8871, 0.3334], ["O", 0.9312, 0.6051, 0.5951], ["O", 0.8517, 0.641, 0.2168], ["Si", 0.6685, 0.8817, 0.3026], ["Si", 0.2929, 0.7804, 0.5514], ["Si", 0.4571, 0.7316, 0.3099], ["O", 0.8154, 0.3995, 0.9163], ["O", 0.3571, 0.7725, 0.3274], ["O", 0.8079, 0.8161, 0.4731], ["O", 0.9105, 0.2462, 0.6683], ["O", 0.9045, 0.5393, 0.2889], ["O", 0.727, 0.8172, 0.7822], ["O", 0.2769, 0.0342, 0.5148], ["O", 0.7082, 0.9644, 0.4581], ["O", 0.9338, 0.093, 0.5219], ["O", 0.1961, 0.6324, 0.559], ["O", 0.46, 0.0486, 0.4624], ["O", 0.7358, 0.0263, 0.3169], ["Si", 0.3798, 0.4521, 0.3146], ["Si", 0.9255, 0.9223, 0.8858], ["Si", 0.504, 0.1862, 0.3273], ["O", 0.5204, 0.597, 0.7838], ["O", 0.2907, 0.2449, 0.6703], ["O", 0.3291, 0.3029, 0.7594], ["O", 0.9323, 0.5166, 0.4011], ["O", 0.607, 0.3337, 0.3364], ["O", 0.695, 0.1598, 0.4873], ["Al", 0.0381, 0.2167, 0.4846], ["O", 0.7542, 0.3204, 0.2311], ["Si", 0.2913, 0.188, 0.8004], ["O", 0.6547, 0.427, 0.8182], ["Si", 0.3589, 0.783, 0.7679], ["O", 0.1038, 0.2544, 0.7162], ["O", 0.548, 0.5321, 0.661], ["Si", 0.2226, 0.4557, 0.8672], ["O", 0.7194, 0.8896, 0.5428], ["Al", 0.5522, 0.2699, 0.8283], ["O", 0.1607, 0.5459, 0.8727], ["O", 0.0506, 0.9283, 0.4798], ["Si", 0.1216, 0.3185, 0.3721], ["Si", 0.0609, 0.5201, 0.3896], ["O", 0.4037, 0.2513, 0.8363], ["O", 0.8251, 0.4493, 0.7575], ["O", 0.352, 0.5277, 0.4658], ["O", 0.1568, 0.8793, 0.7176], ["O", 0.9123, 0.1986, 0.4493], ["O", 0.3687, 0.9146, 0.7521], ["O", 0.7376, 0.4814, 0.4512], ["Al", 0.2674, 0.5617, 0.6913], ["O", 0.9327, 0.1325, 0.831], ["O", 0.288, 0.8243, 0.4983], ["O", 0.0277, 0.1772, 0.3562], ["O", 0.1541, 0.3327, 0.4279], ["Si", 0.0277, 0.8695, 0.6985], ["Si", 0.5809, 0.7395, 0.7659], ["Si", 0.8848, 0.575, 0.5414], ["O", 0.3229, 0.4617, 0.7165], ["Si", 0.0389, 0.0524, 0.3488], ["O", 0.9054, 0.9192, 0.3608], ["O", 0.5799, 0.7842, 0.3444], ["Al", 0.3755, 0.4692, 0.7767], ["O", 0.8196, 0.2676, 0.3229], ["O", 0.809, 0.5865, 0.883], ["Al", 0.7438, 0.8065, 0.5932], ["Si", 0.7624, 0.1152, 0.4478], ["O", 0.3689, 0.3763, 0.2679], ["Al", 0.0401, 0.0499, 0.6158], ["O", 0.578, 0.1083, 0.3226], ["Si", 0.0533, 0.5726, 0.2867], ["O", 0.9142, 0.7537, 0.2977], ["Al", 0.0652, 0.4835, 0.5451], ["Si", 0.6132, 0.4492, 0.6759], ["O", 0.047, 0.0628, 0.8899], ["O", 0.7505, 0.5611, 0.3689], ["O", 0.6191, 0.4515, 0.7316], ["Si", 0.6416, 0.435, 0.4946], ["O", 0.3709, 0.0845, 0.6936], ["O", 0.5931, 0.7447, 0.6174], ["O", 0.1569, 0.1737, 0.4915], ["O", 0.8508, 0.3391, 0.8321], ["O", 0.7998, 0.9303, 0.8896], ["Si", 0.8587, 0.6413, 0.6331], ["O", 0.2733, 0.7375, 0.8148], ["Si", 0.1366, 0.6354, 0.837], ["O", 0.4289, 0.8001, 0.5647], ["H", 0.3904, 0.31, 0.269], ["H", 0.6665, 0.2608, 0.2356], ["H", 0.9061, 0.7264, 0.2068], ["H", 0.3744, 0.1099, 0.2661], ["H", 0.3749, 0.8976, 0.8529], ["H", 0.745, 0.539, 0.8599], ["H", 0.8162, 0.4768, 0.9037], ["H", 0.4012, 0.5918, 0.902]]}, "structure_after_r2scan": {"lattice_angstrom": [[12.271, 0.0, 0.0], [-6.135, 10.627, 0.0], [0.0, 0.0, 28.932]], "sites_fractional": [["Mo", 0.1437, 0.5903, 0.0702], ["Te", 0.8251, 0.2718, 0.0158], ["Te", 0.8276, 0.2733, 0.1272], ["Mo", 0.3252, 0.9557, 0.0714], ["Te", 0.9916, 0.6066, 0.0057], ["Te", 0.9944, 0.6055, 0.1351], ["Mo", 0.1419, 0.0897, 0.0709], ["Te", 0.8227, 0.7723, 0.015], ["Te", 0.8247, 0.7751, 0.1252], ["Mo", 0.3252, 0.4557, 0.0711], ["Te", 0.9914, 0.106, 0.0056], ["Te", 0.9925, 0.1068, 0.1361], ["Mo", 0.5088, 0.7742, 0.0716], ["Te", 0.1588, 0.439, 0.0056], ["Te", 0.159, 0.4402, 0.1359], ["Mo", 0.5072, 0.2725, 0.0711], ["Te", 0.1595, 0.9398, 0.006], ["Te", 0.1579, 0.9395, 0.136], ["Mo", 0.6403, 0.5889, 0.0714], ["Te", 0.3249, 0.2729, 0.0143], ["Te", 0.3246, 0.2726, 0.1274], ["Mo", 0.8247, 0.958, 0.071], ["Te", 0.4923, 0.6077, 0.0067], ["Te", 0.4911, 0.6062, 0.1365], ["Mo", 0.6422, 0.0898, 0.0719], ["Te", 0.3265, 0.7739, 0.0144], ["Te", 0.325, 0.7726, 0.1275], ["Mo", 0.8251, 0.4559, 0.0711], ["Te", 0.4922, 0.1061, 0.0063], ["Te", 0.4913, 0.1067, 0.1364], ["Mo", 0.0087, 0.7734, 0.0709], ["Te", 0.6579, 0.4396, 0.0061], ["Te", 0.6574, 0.4385, 0.1359], ["Mo", 0.0096, 0.2727, 0.0709], ["Te", 0.6582, 0.941, 0.006], ["Te", 0.6589, 0.9403, 0.1368], ["O", 0.8101, 0.1737, 0.8986], ["O", 0.3514, 0.5049, 0.8943], ["Si", 0.3549, 0.0461, 0.5657], ["Si", 0.5383, 0.6587, 0.6622], ["O", 0.1634, 0.1746, 0.8134], ["O", 0.2473, 0.3852, 0.3442], ["O", 0.0168, 0.0107, 0.2961], ["O", 0.3774, 0.5968, 0.3027], ["O", 0.0491, 0.5608, 0.7974], ["O", 0.4983, 0.0989, 0.5473], ["Si", 0.8231, 0.6246, 0.2718], ["O", 0.9547, 0.8359, 0.9157], ["O", 0.054, 0.2038, 0.6132], ["Al", 0.4436, 0.6868, 0.5869], ["O", 0.3527, 0.1371, 0.6047], ["Si", 0.5661, 0.1632, 0.4976], ["O", 0.122, 0.4676, 0.6828], ["Si", 0.7037, 0.8584, 0.4864], ["O", 0.0137, 0.4442, 0.2653], ["O", 0.3694, 0.1343, 0.3545], ["O", 0.3126, 0.6939, 0.725], ["O", 0.2831, 0.8989, 0.5798], ["O", 0.8211, 0.1468, 0.5895], ["O", 0.2396, 0.936, 0.4255], ["O", 0.4355, 0.5748, 0.5498], ["Si", 0.2584, 0.3129, 0.7117], ["Si", 0.9255, 0.4259, 0.787], ["O", 0.5079, 0.8116, 0.7784], ["O", 0.5715, 0.2976, 0.4954], ["Si", 0.1404, 0.0573, 0.5128], ["O", 0.4423, 0.9896, 0.8612], ["O", 0.9544, 0.8775, 0.7417], ["Si", 0.3054, 0.9938, 0.7342], ["Si", 0.8832, 0.8811, 0.3063], ["Si", 0.7053, 0.1452, 0.3416], ["Al", 0.7952, 0.0595, 0.8582], ["O", 0.281, 0.0723, 0.7736], ["Al", 0.8468, 0.3625, 0.2728], ["O", 0.9227, 0.7282, 0.4268], ["O", 0.732, 0.5036, 0.5405], ["O", 0.761, 0.8634, 0.2785], ["Si", 0.5691, 0.0839, 0.8331], ["Si", 0.9307, 0.8027, 0.4743], ["Si", 0.6235, 0.4838, 0.3375], ["Si", 0.4766, 0.5832, 0.4969], ["O", 0.154, 0.7134, 0.2668], ["O", 0.9667, 0.3458, 0.7542], ["O", 0.9254, 0.8402, 0.8332], ["O", 0.7991, 0.7159, 0.6069], ["Si", 0.7902, 0.2859, 0.8821], ["O", 0.9504, 0.5112, 0.5167], ["Al", 0.9651, 0.7362, 0.8753], ["Si", 0.2044, 0.4736, 0.4562], ["O", 0.267, 0.4651, 0.8101], ["O", 0.3925, 0.6231, 0.6452], ["O", 0.0412, 0.4015, 0.3646], ["O", 0.0993, 0.7304, 0.8634], ["Si", 0.8453, 0.0473, 0.5625], ["Si", 0.9558, 0.2559, 0.615], ["O", 0.1611, 0.5636, 0.4285], ["O", 0.108, 0.6235, 0.3406], ["O", 0.5904, 0.7419, 0.7072], ["Si", 0.3911, 0.1969, 0.6566], ["O", 0.5454, 0.5006, 0.4889], ["O", 0.6777, 0.5363, 0.2859], ["Si", 0.064, 0.1764, 0.85], ["O", 0.8046, 0.6529, 0.775], ["O", 0.5324, 0.8374, 0.2664], ["Si", 0.0273, 0.3351, 0.7068], ["O", 0.5321, 0.3157, 0.655], ["O", 0.6655, 0.0358, 0.826], ["O", 0.76, 0.519, 0.6554], ["O", 0.5704, 0.7309, 0.4835], ["O", 0.4722, 0.2209, 0.2707], ["O", 0.1281, 0.0549, 0.3816], ["O", 0.5461, 0.1614, 0.7925], ["Si", 0.7293, 0.501, 0.7715], ["Si", 0.3209, 0.9666, 0.4698], ["O", 0.8778, 0.9701, 0.6029], ["Si", 0.2156, 0.7743, 0.3178], ["O", 0.4987, 0.4953, 0.3456], ["O", 0.1111, 0.0329, 0.5665], ["O", 0.117, 0.408, 0.502], ["O", 0.0088, 0.3855, 0.5882], ["O", 0.0675, 0.9913, 0.6643], ["O", 0.9608, 0.7407, 0.6723], ["O", 0.633, 0.2185, 0.8693], ["Si", 0.8547, 0.8007, 0.782], ["O", 0.1231, 0.3131, 0.8748], ["Si", 0.8349, 0.5817, 0.4123], ["O", 0.928, 0.7178, 0.5168], ["O", 0.7146, 0.1311, 0.3968], ["Al", 0.235, 0.0048, 0.3737], ["O", 0.1919, 0.8807, 0.3342], ["O", 0.9369, 0.6134, 0.5939], ["O", 0.8473, 0.6439, 0.2179], ["Si", 0.6591, 0.8964, 0.2998], ["Si", 0.2964, 0.7912, 0.5492], ["Si", 0.4489, 0.746, 0.3097], ["O", 0.8241, 0.3941, 0.9196], ["O", 0.3492, 0.7874, 0.3273], ["O", 0.8093, 0.8219, 0.4761], ["O", 0.9188, 0.2568, 0.6689], ["O", 0.8984, 0.5488, 0.2888], ["O", 0.7371, 0.8268, 0.7805], ["O", 0.2812, 0.046, 0.5132], ["O", 0.7133, 0.9743, 0.4586], ["O", 0.9398, 0.1042, 0.5215], ["O", 0.1939, 0.6443, 0.5539], ["O", 0.4659, 0.069, 0.4595], ["O", 0.7261, 0.0417, 0.3135], ["Si", 0.3754, 0.4658, 0.3144], ["Si", 0.9253, 0.9249, 0.8838], ["Si", 0.4945, 0.1978, 0.3255], ["O", 0.5295, 0.6048, 0.782], ["O", 0.2962, 0.2505, 0.6705], ["O", 0.3372, 0.3102, 0.7592], ["O", 0.9296, 0.5272, 0.4003], ["O", 0.5907, 0.3404, 0.3433], ["O", 0.6983, 0.1698, 0.4868], ["Al", 0.0428, 0.2281, 0.4838], ["O", 0.7413, 0.33, 0.2305], ["Si", 0.2965, 0.1935, 0.8002], ["O", 0.6534, 0.4377, 0.818], ["Si", 0.3684, 0.7914, 0.7666], ["O", 0.1116, 0.2639, 0.7163], ["O", 0.5548, 0.5386, 0.659], ["Si", 0.2255, 0.4592, 0.8635], ["O", 0.7249, 0.9017, 0.5436], ["Al", 0.5572, 0.2805, 0.8293], ["O", 0.1679, 0.5523, 0.8712], ["O", 0.0533, 0.939, 0.4796], ["Si", 0.116, 0.3243, 0.3711], ["Si", 0.0557, 0.5263, 0.3879], ["O", 0.4059, 0.2559, 0.8371], ["O", 0.8273, 0.4539, 0.7589], ["O", 0.353, 0.54, 0.4639], ["O", 0.1678, 0.8872, 0.7163], ["O", 0.9153, 0.2083, 0.4493], ["O", 0.3802, 0.9245, 0.7513], ["O", 0.7422, 0.4968, 0.4525], ["Al", 0.276, 0.5693, 0.6913], ["O", 0.933, 0.131, 0.8249], ["O", 0.3025, 0.8428, 0.4962], ["O", 0.0197, 0.1824, 0.3571], ["O", 0.1553, 0.3421, 0.4266], ["Si", 0.0378, 0.8764, 0.6981], ["Si", 0.5908, 0.7477, 0.7648], ["Si", 0.8873, 0.5828, 0.5408], ["O", 0.3329, 0.4698, 0.7155], ["Si", 0.0204, 0.0515, 0.3514], ["O", 0.88, 0.924, 0.3603], ["O", 0.574, 0.8018, 0.3431], ["Al", 0.3846, 0.4769, 0.7767], ["O", 0.8062, 0.2816, 0.3233], ["O", 0.8414, 0.5857, 0.8768], ["Al", 0.752, 0.8178, 0.5939], ["Si", 0.7656, 0.1246, 0.4475], ["O", 0.371, 0.3972, 0.2668], ["Al", 0.0481, 0.0597, 0.6161], ["O", 0.5642, 0.1156, 0.3291], ["Si", 0.0444, 0.5771, 0.2837], ["O", 0.8917, 0.7555, 0.3], ["Al", 0.066, 0.4913, 0.5438], ["Si", 0.6198, 0.4559, 0.6751], ["O", 0.0455, 0.0664, 0.8865], ["O", 0.7428, 0.5709, 0.3706], ["O", 0.6236, 0.4553, 0.7305], ["Si", 0.6442, 0.4493, 0.495], ["O", 0.3801, 0.0915, 0.6919], ["O", 0.5991, 0.7508, 0.616], ["O", 0.1618, 0.1854, 0.4904], ["O", 0.8603, 0.3474, 0.8331], ["O", 0.7977, 0.9289, 0.8834], ["Si", 0.867, 0.6502, 0.6331], ["O", 0.2831, 0.7439, 0.813], ["Si", 0.1475, 0.647, 0.8374], ["O", 0.4291, 0.8065, 0.565], ["H", 0.402, 0.3388, 0.2639], ["H", 0.6523, 0.2927, 0.2358], ["H", 0.8312, 0.7007, 0.1989], ["H", 0.4184, 0.1491, 0.2518], ["H", 0.3856, 0.9046, 0.8514], ["H", 0.7579, 0.5537, 0.8646], ["H", 0.8353, 0.4738, 0.9059], ["H", 0.3609, 0.5461, 0.9235]]}, "definitions": "The barrier for holes is the channel's valence edge less the insulator's, and that for electrons is the insulator's conduction edge less the channel's. By our own rule, the glass's valence edge passes over one filled level for every 20 anions, which in oxides usually puts it 0.2 to 0.7 eV under the highest, and with nitrogen can put it further. Its conduction edge passes over up to as many empty levels that are spread over fewer than ten atoms.", "run_times": ["r²SCAN and HSE06 on the channel in our DFT code, 2 runs (3 to 12 atoms): 17 to 235 s each on 16 vCPUs (AMD EPYC, Intel Xeon).", "melt, quench and vibrations of the glass with PET-MAD, 6 runs (116 atoms): 2,184 to 2,346 s each on 4 vCPUs (AMD EPYC).", "r²SCAN relaxation of the glass in our DFT code, 6 runs (116 atoms): 107 to 225 s each on 16 vCPUs (AMD EPYC, Intel Xeon).", "levels of the glass in our DFT code, once with HSE06 and twice with dielectric-dependent PBE0, 6 runs (116 atoms): 189 to 423 s each on 16 vCPUs (AMD EPYC).", "melt and quench of the film with PET-MAD, 16 runs (186 atoms): 1,170 to 4,324 s each on 4 vCPUs (AMD EPYC, Intel Xeon).", "relaxation of the sheet on the film with PET-MAD and D3, 16 runs (222 atoms): 430 to 1,488 s each on 4 vCPUs (AMD EPYC, Intel Xeon).", "r²SCAN+rVV10 relaxation of the stack in our DFT code, 16 runs (222 atoms): 100 to 202 s each on 16 vCPUs (AMD EPYC, Intel Xeon)."]}